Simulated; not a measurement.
{"formula": "K6AmO6", "space_group": "R-3", "property": "magnetic ordering temperature, exchange couplings and magnons", "method": {"name": "r²SCAN fit to collinear orders' energies, with a classical Monte Carlo", "program": "The DFT code and UppASD 6.0.2", "known_error": "Our tests had too few crystals with such spins to give its error."}, "notes": ["These values belong to the calculated collinear order, which may well not be the real one, and another order would have others.", "The couplings are from the energies of collinear orders, with the relaxed crystal held. 6 runs were made, in cells of up to 26 atoms. The k-meshes have 40 to 50 points. The order's distortion, which is averaged out of the structure, is left out of these runs too. It lowers the calculated order, so the model can understate that order's stability and its ordering temperature.", "The Curie–Weiss temperature is much rougher than an ordering temperature, and can have the wrong sign where couplings compete.", "With the same couplings, quantum spins S would have mean-field and Curie–Weiss temperatures (S + 1)/S times as large as these classical ones.", "The remaining notes are on the crystal's structure and ground state.", "Nearly all the compounds of Am from which the hull is built are copies of like elements' compounds, so a missing competing phase is likelier than usual.", "A partly filled 5f shell has several states in r²SCAN, and a calculation can end in one that is up to 0.1 eV per atom above the lowest, with another gap and another ranking of the magnetic orders. In our tests against measurement, r²SCAN bound trivalent americium too weakly, by about 0.8 eV for each Am atom, and tetravalent by 0.4. So it can make americium divalent where it really isn't.", "r²SCAN puts the filled 5f levels of americium too high and the empty ones too low, so the real gap may be much wider than r²SCAN's, as it was by 1.5 to 2 eV in our tests of three dioxides.", "r²SCAN can choose the wrong magnetic order, or give one to a crystal that really has none."], "caution": "Some of these results are doubtful; see the notes after them.", "structure": {"cell": {"a": 10.17, "c": 8.129}, "sites": [["K", "18f", 0.0478, 0.2602, 0.6622], ["Am", "3a", 0, 0, 0], ["O", "18f", 0.0368, 0.1845, 0.1499]], "relaxed_in": "r²SCAN", "starting_structure": "a guess, made by putting other elements into another crystal's structure, with its cell estimated from like compounds, by learned potentials and a fit to DFT's volumes"}, "values": {"curie_temperature_K": null}, "ground_state": {"method": "r²SCAN", "program": "dft", "energy_above_hull_meV_per_atom": 0, "magnetic_order": "ferromagnetic", "kind_of_order_is_decided_in_this_method": false}, "notes_on_the_results": {"notes": ["Because of the f moments of Am, none of the figures below is given as a value.", "They are fitted to E = −Σ J e·e over pairs of unit vectors, so a positive J favours parallel spins. There are 3 couplings, out to 8.1 Å, which take in those of longer bonds. They have as many terms as there are energies, so nothing tests the fit. The spins are Am 3.0 μB, by the orders' net moments. Spin–orbit coupling is left out, and the functional describes the f moments of Am badly, so what follows may be far from the truth.", "The chief couplings in meV, each with the first atom's number of such neighbours: Am–Am +2.19 (6 at 6.47 Å), −2.09 (6 at 7.99 Å), +2.08 (2 at 8.13 Å).", "All of one atom's couplings add up to: Am +4.76 meV.", "Cooled in UppASD, the model ends in another collinear order, 3.9 meV per spin below this order. That gain is 62.0% of the cooled state's energy. In that state the Am–Am pairs at 6.47 Å that are parallel in this order have a mean cosine of 0.00, and the Am–Am pairs at 7.99 Å that are parallel in this order have a mean cosine of −1.00.", "In a classical Monte Carlo (UppASD) the cooled state orders at 32 K, against 48 K in mean field. That state isn't the collinear order that was calculated. The Curie–Weiss temperature is +18 K for these classical spins.", "The remaining notes are on the crystal's structure and ground state.", "The crystal's relaxation moved far from the starting structure.", "The ground state's moments on americium are the spins alone, without the orbital moments that spin–orbit coupling brings. The real moments on americium, and their order, may be quite different, or they may vanish.", "The magnetic order is undecided, since the lowest states are too close to rank with confidence.", "A distortion to a lower symmetry shifts atoms by up to 0.02 Å, which is averaged out in the structure that is given."]}, "run_times": {"this_property": ["r²SCAN single point, 6 runs (26 atoms, spin-polarised): from 18 s (50 k-points) to 3.7 min (48 k-points) on 16 vCPUs (Intel Xeon), summing to 10 min.", "UppASD, classical Heisenberg Monte Carlo temperature scan with the model's ground state (1 spin and 7 couplings per cell, supercells of some thousands of spins): 27 s on 16 vCPUs (AMD EPYC).", "Together these used 2.8 vCPU-hours."]}}